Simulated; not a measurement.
{"formula": "BaCaRh4", "space_group": "F-43m", "property": "magnetic moments under pressure", "method": {"name": "r²SCAN, from cells of slightly less and more volume with the shape and atoms relaxed, at 0 K", "program": "dft", "known_error": "In our tests of r²SCAN on three strongly magnetic metals, the net moment's fall with pressure was within 12% of the measured one in two of them, but three times too small in YFe₂, and in 29 crystals whose d ln m/d ln V was 1 or more, another meta-GGA found no magnetic order in half, and typically differed by a factor of two in the rest."}, "caution": "The crystal's structure or ground state is in some doubt; see the notes after the results.", "values": {"log_moment_slope_with_log_volume": 1.81, "hydrostatic_bulk_modulus_GPa": 117}, "structure": {"cell": {"a": 7.692}, "sites": [["Ba", "4a", 0, 0, 0], ["Ca", "4c", 0.25, 0.25, 0.25], ["Rh", "16e", 0.6245, 0.6245, 0.6245]], "relaxed_in": "r²SCAN", "starting_structure": "a calculated one from the Alexandria database"}, "ground_state": {"method": "r²SCAN", "program": "dft", "energy_above_hull_meV_per_atom": 78, "magnetic_order": "ferromagnetic"}, "notes_on_the_results": {"notes": ["With 2% less and more volume (steps of 0.02 in ln V), and the shape and atoms relaxed, in the same magnetic order, the pressure changes by +2.44 and −2.22 GPa, which is a bulk modulus of 117 GPa.", "The integral of the spin density's size, which is 0.21 μB per atom, changes by −3.60% when squeezed and by +3.64% when stretched, so d ln m/d ln V is 1.81. The net moment changes by −0.027 and +0.027 μB per formula unit.", "The remaining notes are on the crystal's structure and ground state.", "DFT often gives a metal weak moments that the real one lacks, so this one's may not be real."]}, "run_times": {"this_property": ["r²SCAN relaxation in a fixed cell, 3 runs (6 atoms, 9×9×9 k-mesh, spin-polarised): from 11 s (1 step) to 16 s (3 steps) on 16 vCPUs (Intel Xeon), summing to 40 s."]}}